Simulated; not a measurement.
{"formula": "AuTeI", "space_group": "P2_1/c", "property": "relaxed structure and ground state", "method": {"name": "RPBE", "program": "dft", "in_general": "The crystal is relaxed with density functional theory in a plane-wave PAW code, using RPBE, a GGA functional, with spin. DFT starts from a learned potential's guess (PET-MAD or PET-OMat) where that lies near the starting structure, and from the starting structure too where the guess goes far. A few collinear magnetic orders are tried wherever a moment survives, and the relaxation keeps the starting symmetry unless such an order lowers it. All this is at 0 K, for perfectly ordered crystals, without zero-point energy, spin–orbit coupling, a Hubbard U or long-range dispersion forces.", "caveats": ["Spin–orbit coupling, which is left out, may narrow this gap. In our tests on 207 iodides, pooled over methods from PBE and r²SCAN to hybrids and G₀W₀, it took 0.2 eV off the gap in the median, and up to 0.5."]}, "caution": "Some of these results are doubtful; see the notes after them.", "values": {"volume_Å3_per_atom": 46.59, "density_g_per_cm3": 5.36, "formation_energy_eV_per_atom": -0.17, "band_gap_eV": 1.14, "least_direct_gap_eV": 1.17, "magnetic_order": "none"}, "structure": {"cell": {"a": 9.515, "b": 8.026, "c": 7.534, "beta": 103.64}, "sites": [["Au", "4e", 0.0394, 0.1303, 0.2674], ["Te", "4e", 0.1185, 0.6452, 0.9804], ["I", "4e", 0.2654, 0.0526, 0.1143]], "relaxed_in": "RPBE", "starting_structure": "a measured one from the Crystallography Open Database", "before_relaxation": {"space_group": "P2_1/c", "cell": {"a": 7.313, "b": 7.624, "c": 7.255, "beta": 106.26}, "sites": [["Au", "4e", 0.0346, 0.1395, 0.263], ["Te", "4e", 0.172, 0.6301, 0.991], ["I", "4e", 0.3242, 0.0857, 0.1108]]}}, "measured": ["Measured at an unlisted temperature: a = 7.313 Å, b = 7.624 Å, c = 7.255 Å and β = 106.26° (Fenner and Mootz, Journal of Solid State Chemistry, 1978; COD 1510182). The relaxed volume is 44.0% larger. In the measured cell, the relaxed fractional coordinates put every atom within 0.51 Å of its measured place."], "notes_on_the_results": {"notes": ["Relaxed AuTeI: space group P2_1/c, 12 atoms in the primitive cell, 46.59 Å³ per atom, 5.36 g/cm³", "Neighbours: Au has 3 Te (1 at 2.69, 1 at 2.73 and 1 at 2.77 Å) and 1 I at 2.74 Å [AuTe₃I square, angles 75 to 103°]. Te has 3 Au (1 at 2.69, 1 at 2.73 and 1 at 2.77 Å). I has 1 Au at 2.74 Å.", "The strongest bonds, judged by their lengths, form layers, and the shortest contact between those is I–I at 5.22 Å.", "DFT ends in this structure both from the starting structure and from a learned potential's guess.", "Formation energy: −0.170 eV per atom, from fcc Au (space group Fm-3m), trigonal Te (space group P3_121) and solid I₂ (space group Cmce).", "Magnetism: no moments survive from a start with parallel spins.", "Band gap (RPBE): 1.14 eV, indirect, from a point near k = (0.11, 0.31, −0.3) to a point near k = (0, 0.4, 0). At their nearest, the two edges' k-points lie 0.26 Å⁻¹ apart. The least direct gap is 1.17 eV, at a point near k = (0, 0.42, 0.02). Spin–orbit coupling, which is left out, may narrow this gap. In our tests on 207 iodides, pooled over methods from PBE and r²SCAN to hybrids and G₀W₀, it took 0.2 eV off the gap in the median, and up to 0.5. Here k is in the reciprocal axes of the conventional cell."], "on_the_method": {"caveats": ["Its layers, chains or molecules are all but unbound in this functional, so its volume probably depends on where the relaxation stopped."]}}, "run_times": {"this_calculation": ["RPBE single point, 2 runs (12 atoms, spin-polarised): 11 s (3×3×3 k-mesh) and 12 s (30 k-points) on 4 vCPUs (AMD EPYC).", "RPBE relaxation, 4 runs (12 atoms): from 6 s (12 k-points, 2 steps) to 57 s (3×3×3 k-mesh, 14 steps) on 4 vCPUs (AMD EPYC), summing to 94 s.", "RPBE relaxation (12 atoms, 72 k-points, 2 steps): 11 s on 16 vCPUs (Intel Xeon).", "RPBE single point with band energies, 3 runs (12 atoms, 3×3×3 k-mesh): from 10 s (bands at 72 k-points) to 54 s (bands at 70 k-points) on 16 vCPUs (Intel Xeon), summing to 78 s.", "RPBE single point with band energies, 3 runs (12 atoms, 3×3×3 k-mesh): from 53 s (bands at 8 k-points) to 74 s (bands at 40 k-points) on 4 vCPUs (Intel Xeon), summing to 3.1 min.", "Together these used 44 vCPU-minutes."]}}